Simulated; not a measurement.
{"formula": "YMg2Pd9", "space_group": "P4/mmm", "property": "Bader charges", "method": {"name": "r²SCAN, with Bader's analysis of the density", "program": "our DFT code", "known_error": "In our tests on over 100 crystals, our DFT code's and VASP's mean charges of an element differed by 0.01 e in the median, and by about 0.3 e at most, in perchlorates, where our DFT code's match a calculation with all the electrons."}, "notes": ["Sites are numbered by element in the order of the structure's list, and are given only where an element's atoms differ by 0.05 e or more.", "A Bader charge is not an oxidation state: in a salt it's usually smaller, and in an alloy it also counts how the atoms share the space.", "Our own script averages the atoms' charges, and gives any maximum of the density on a bond between two like atoms of a non-metal or metalloid to those atoms.", "Electrons between the atoms, as in an electride, count as an atom's unless the density has a maximum there."], "values": {"mean_charges_e": {"Y": 1.74, "Mg": 1.62, "Pd": -0.55}, "charges_of_unlike_sites_e": {"Pd1": -0.58, "Pd2": -0.58, "Pd3": -0.49, "Pd4": -0.56}, "mean_basin_volumes_Å3": {"Y": 13.0, "Mg": 5.4, "Pd": 18.5}}, "structure": {"cell": {"a": 4.023, "c": 11.781}, "sites": [["Y", "1a", 0, 0, 0], ["Mg", "2g", 0, 0, 0.3396], ["Pd", "1c", 0.5, 0.5, 0], ["Pd", "2e", 0, 0.5, 0.5], ["Pd", "2h", 0.5, 0.5, 0.3382], ["Pd", "4i", 0, 0.5, 0.1773]], "relaxed_in": "r²SCAN", "starting_structure": "a calculated one from the Alexandria database"}, "ground_state": {"method": "r²SCAN", "program": "our DFT code", "energy_above_hull_meV_per_atom": 18, "magnetic_order": "none"}, "run_times": {"this_property": ["Our DFT code, r²SCAN single point with Bader charges (12 atoms, 432 k-points): 34 s on 4 vCPUs (AMD EPYC)."]}}